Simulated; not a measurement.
{"formula": "Rb2Mg2O3", "space_group": "P2_1/c", "property": "electric field gradients and quadrupole couplings", "method": {"name": "r²SCAN", "program": "dft", "known_error": "In our tests on 74 crystals, 83 quadrupole couplings of various elements lay typically 10% from the measured ones, and within 25% four times in five, though small ones can be far off."}, "notes": ["The gradients are for atoms at rest. Vzz is the tensor's principal value of largest size. A coupling is the size of eQVzz/h, for the isotope's tabulated quadrupole moment Q (Stone, IAEA, INDC(NDS)-0833, 2021). A site's number counts its element's sites in the structure's order.", "The remaining notes are on the crystal's structure and ground state.", "The gap in r²SCAN is typically 20 to 30% too narrow, by our tests."], "caution": "Some of these results are doubtful; see the notes after them.", "structure": {"cell": {"a": 5.943, "b": 6.223, "c": 6.619, "beta": 113.26}, "sites": [["Rb", "4e", 0.1815, 0.1195, 0.4209], ["Mg", "4e", 0.3381, 0.6046, 0.5783], ["O", "2a", 0, 0, 0], ["O", "4e", 0.4161, 0.6496, 0.3053]], "relaxed_in": "r²SCAN", "starting_structure": "a calculated one from the Alexandria database"}, "values": {"sites": {"Rb": {"Vzz_1e21_V_per_m2": -10.3, "asymmetry": 0.94, "isotope": "87Rb", "quadrupole_coupling_size_MHz": 33.4, "highest_NQR_line_MHz": 19.0}, "Mg": {"Vzz_1e21_V_per_m2": 1.45, "asymmetry": 0.46, "Vzz_axis": "at 88° to its shortest bond (to O)", "isotope": "25Mg", "quadrupole_coupling_size_MHz": 6.97, "highest_NQR_line_MHz": 2.01}, "O1": {"Vzz_1e21_V_per_m2": 3.47, "asymmetry": 0.42, "isotope": "17O", "quadrupole_coupling_size_MHz": 2.15, "highest_NQR_line_MHz": 0.624}, "O2": {"Vzz_1e21_V_per_m2": -2.74, "asymmetry": 0.23, "isotope": "17O", "quadrupole_coupling_size_MHz": 1.69, "highest_NQR_line_MHz": 0.503}}}, "ground_state": {"method": "r²SCAN", "program": "dft", "energy_above_hull_meV_per_atom": 66, "magnetic_order": "none"}, "notes_on_the_results": {"notes": ["Where the asymmetry is near 1, Vzz's sign and axis say little.", "The remaining notes are on the crystal's structure and ground state.", "Learned potentials relaxed some other structures of this formula and put them higher, and DFT didn't calculate them, so one may still be lower."]}, "run_times": {"this_property": ["r²SCAN single point with electric field gradients (14 atoms, 162 k-points): 28 s on 4 vCPUs (Intel Xeon)."]}}